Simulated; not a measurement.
{"material": "amorphous Ge₁₄As₁₂Se₇₄", "family": "selector and phase-change alloys", "design": {"base": "Se", "second": "Ge", "second_percent": 14, "third": "As", "third_percent": 12, "fourth": null, "fourth_percent": 0}, "nominal_atomic_percent": {"As": 12.0, "Ge": 14.0, "Se": 74.0}, "method": "One cell of this glass, which learned potentials quenched from the melt and DFT then relaxed. One cell's values scatter about the glass's. The melts were cooled under a load, which was chosen to bring six trial glasses near their measured densities. So fast a quench leaves more disorder than a real glass has, and the composition may really crystallise or unmix. VASP then calculated the cells in r²SCAN+rVV10 at one k-point, without spin. A cell counts as relaxed if no force is over 0.15 eV/Å. A learned potential proposes how the ions follow a strain or a field, and directions in which it slides are pinned. That can leave one cell's modulus a fifth too high. The moduli are Voigt's averages, an upper bound. Neighbours are counted within 0.4 Å of the sum of their covalent radii but not across four-membered rings, and their means are over the atoms. The mean bond length averages each kind of bond's median. The formation energy is from the elements' crystals and molecules, whose runs had their own cutoff and k-meshes, with no correction. The electrons' responses are plain r²SCAN's. The spectrum is of independent electrons on a finer mesh, with the empty bands raised by HSE06's shift. Tauc's line is fitted where α is 100,000 to 400,000 per cm. The index is at 1550 nm, from that spectrum alone. The index leaves out the defects' absorption, below the Tauc gap or under 0.25 eV in r²SCAN. A nearly gapless cell's index can be a fifth from the others'.", "check_against_measurements": {"summary": "Against measurements on chalcogenide films and glasses, this method's mean error, and its root-mean-square error in a change, were: density 3% low and 4% (32 cases, and 1 with no value); Young's modulus 14% low and 20% (32 cases); index 7% high and 11% (18 cases); dielectric constant κ 4% high and 24% (8 cases, and 2 with no value); Tauc gap 22% low and 29% (27 cases). Over amorphous materials of all sorts, they were 1% high and 2% for 50 bond lengths, and 1% high and 13% for 53 coordination numbers. Between like materials the Tauc gap did no better than predicting no change. There were too few cases to judge dielectric constant κ. No formation energy or thermal conductivity was compared.", "properties": {"density": {"bar": "met", "least_change_taken_as_resolved": "10%"}, "Young's modulus": {"bar": "missed, with an error in a change of 20%, against a bar of 13% and 44% for predicting no change", "least_change_taken_as_resolved": "22%"}, "refractive index": {"bar": "missed, with an error in a change of 11%, against a bar of 3.5% and 22% for predicting no change", "least_change_taken_as_resolved": "13%"}, "mean bond length": {"bar": "missed, with an error in a change of 2.7% among films, against a bar of 2% and 22% for predicting no change", "least_change_taken_as_resolved": "4%"}, "mean coordination number": {"bar": "missed, with an error in a change of 13% (15% among films), against a bar of 10% and 69% for predicting no change", "least_change_taken_as_resolved": "17%"}}, "failed": {"Tauc gap, between like materials": "an error in a change of 29%, against a bar of 9% and 24% for predicting no change"}}, "atoms_in_the_cell": {"As": 12, "Ge": 14, "Se": 74}, "density_g_per_cm3": 4.207, "youngs_modulus_gpa": 13.338, "mean_coordination": 2.4, "mean_bond_length_angstrom": 2.386, "formation_energy_ev_per_atom": -0.088, "static_dielectric_constant": 7.753, "refractive_index": 2.507, "tauc_gap_ev": 1.833, "bulk_modulus_gpa": 10.788, "shear_modulus_gpa": 5.154, "electronic_dielectric_constant": 6.247, "hse06_gap_between_levels_at_gamma_ev": 2.082, "failures": [], "structure_from_the_learned_potential": {"cubic_cell_side_angstrom": 14.412, "positions_angstrom": {"As": [[4.075, 6.354, 3.199], [5.893, 13.935, 3.748], [7.334, 7.726, 2.414], [9.673, 4.597, 11.45], [1.476, 11.129, 1.215], [8.559, 8.681, 11.931], [3.213, 10.252, 6.79], [3.288, 3.253, 9.687], [9.587, 9.81, 7.588], [8.786, 6.876, 5.724], [12.147, 7.961, 4.769], [1.031, 5.899, 11.762]], "Ge": [[12.665, 13.422, 1.124], [8.041, 1.926, 11.253], [4.591, 8.831, 9.764], [2.748, 12.472, 4.126], [4.163, 9.852, 13.228], [3.149, 4.8, 6.342], [9.365, 3.139, 5.779], [10.375, 11.297, 10.302], [1.48, 13.58, 7.03], [12.478, 2.434, 1.427], [1.066, 14.145, 10.448], [13.059, 13.062, 11.877], [0.289, 6.02, 6.255], [1.974, 7.584, 0.625]], "Se": [[10.184, 6.968, 3.786], [3.61, 7.534, 13.277], [2.19, 11.148, 13.343], [2.614, 0.173, 5.187], [11.731, 10.387, 8.55], [7.855, 14.393, 13.802], [8.503, 14.161, 6.486], [11.35, 0.752, 0.201], [6.193, 0.006, 6.091], [13.78, 6.336, 4.09], [5.753, 6.856, 10.449], [2.49, 9.205, 2.251], [14.156, 0.714, 12.148], [7.725, 14.257, 10.119], [4.739, 4.106, 7.972], [13.805, 4.26, 11.034], [3.383, 14.308, 11.061], [6.802, 7.926, 4.789], [13.001, 11.771, 13.875], [10.963, 13.52, 10.853], [3.356, 1.223, 14.25], [2.801, 3.219, 13.143], [4.47, 11.073, 4.923], [11.15, 4.318, 1.926], [10.426, 10.103, 12.36], [3.224, 12.683, 1.835], [0.566, 0.844, 8.414], [5.888, 5.948, 1.677], [14.1, 7.85, 14.338], [2.22, 8.693, 9.749], [2.254, 5.551, 1.809], [14.229, 3.52, 0.263], [13.416, 1.445, 3.369], [6.655, 1.925, 13.179], [12.919, 6.555, 7.825], [3.872, 2.011, 2.008], [4.355, 4.281, 4.386], [9.454, 7.428, 10.031], [0.774, 11.155, 4.644], [5.371, 9.497, 7.639], [1.017, 3.785, 6.605], [1.892, 6.378, 9.567], [4.508, 3.965, 11.684], [10.039, 11.277, 5.715], [11.061, 10.288, 2.033], [9.331, 1.733, 3.832], [0.247, 14.398, 2.007], [11.665, 3.74, 5.753], [2.433, 7.081, 6.275], [10.265, 2.304, 11.943], [9.037, 3.329, 2.136], [4.956, 10.7, 11.144], [14.175, 7.906, 11.998], [7.673, 4.756, 5.548], [7.054, 13.04, 12.085], [11.528, 12.377, 2.954], [13.973, 12.612, 6.016], [7.445, 7.151, 8.838], [8.265, 5.269, 13.336], [12.854, 8.966, 2.684], [4.257, 1.09, 9.259], [6.133, 1.629, 2.532], [12.161, 4.342, 7.972], [2.988, 12.195, 8.238], [8.95, 1.718, 7.659], [6.254, 10.313, 14.314], [8.286, 11.087, 9.221], [9.442, 7.263, 13.694], [0.154, 11.944, 10.414], [12.739, 4.508, 13.095], [8.008, 13.039, 3.034], [7.853, 3.911, 9.971], [6.006, 9.754, 2.154], [8.117, 11.027, 4.239]]}}, "structure_relaxed_by_dft": {"cubic_cell_side_angstrom": 14.522, "positions_angstrom": {"As": [[4.067, 6.364, 3.276], [5.952, 14.079, 3.808], [7.3, 7.841, 2.455], [9.772, 4.645, 11.582], [1.529, 11.22, 1.244], [8.695, 8.73, 12.034], [3.193, 10.327, 6.9], [3.349, 3.216, 9.798], [9.521, 9.971, 7.678], [8.941, 6.898, 5.623], [12.204, 8.042, 4.708], [1.043, 5.905, 11.856]], "Ge": [[12.804, 13.47, 1.099], [8.047, 2.019, 11.37], [4.616, 8.85, 9.849], [2.788, 12.545, 4.182], [4.219, 9.86, 13.361], [3.103, 4.804, 6.442], [9.425, 3.186, 5.685], [10.406, 11.467, 10.427], [1.524, 13.698, 7.087], [12.612, 2.372, 1.364], [1.098, 14.229, 10.529], [13.165, 13.148, 11.981], [0.264, 6.107, 6.34], [1.95, 7.63, 0.673]], "Se": [[10.269, 7.071, 3.64], [3.629, 7.559, 13.477], [2.233, 11.151, 13.48], [2.694, 0.143, 5.23], [11.682, 10.508, 8.634], [7.868, 0.039, 13.904], [8.554, 14.349, 6.565], [11.5, 0.68, 0.126], [6.241, 14.473, 6.185], [13.933, 6.452, 4.149], [5.758, 6.808, 10.328], [2.392, 9.236, 2.341], [14.291, 0.685, 12.241], [7.818, 14.46, 10.22], [4.731, 4.029, 7.996], [13.952, 4.218, 11.111], [3.41, 14.372, 11.174], [6.92, 8.051, 4.858], [13.181, 11.809, 13.966], [11.049, 13.671, 11.019], [3.367, 1.263, 14.352], [2.904, 3.301, 13.268], [4.472, 11.103, 5.007], [11.283, 4.254, 1.891], [10.487, 10.265, 12.48], [3.326, 12.714, 1.883], [0.645, 0.861, 8.489], [5.944, 5.958, 1.819], [14.183, 7.811, 14.459], [2.248, 8.732, 9.868], [2.247, 5.597, 1.865], [14.377, 3.49, 0.229], [13.521, 1.383, 3.327], [6.664, 1.986, 13.313], [12.933, 6.624, 7.822], [3.944, 2.026, 1.995], [4.254, 4.256, 4.457], [9.466, 7.441, 10.111], [0.805, 11.256, 4.705], [5.383, 9.648, 7.751], [0.938, 3.863, 6.779], [1.873, 6.429, 9.634], [4.587, 4.007, 11.75], [10.026, 11.41, 5.809], [11.146, 10.382, 2.028], [9.375, 1.711, 3.784], [0.282, 14.43, 2.007], [11.705, 3.897, 5.613], [2.46, 7.106, 6.37], [10.277, 2.326, 12.08], [9.149, 3.296, 2.055], [5.035, 10.688, 11.275], [14.303, 7.918, 12.132], [7.761, 4.835, 5.365], [7.062, 13.252, 12.157], [11.609, 12.482, 2.93], [14.124, 12.74, 6.069], [7.485, 7.369, 8.822], [8.469, 5.396, 13.521], [12.974, 9.089, 2.664], [4.312, 1.042, 9.384], [6.21, 1.648, 2.567], [12.227, 4.389, 7.862], [3.023, 12.312, 8.299], [9.001, 1.88, 7.629], [6.277, 10.339, 14.484], [8.298, 11.233, 9.396], [9.774, 7.324, 13.708], [0.139, 12.039, 10.483], [12.891, 4.476, 13.173], [8.099, 13.165, 3.163], [7.94, 4.023, 10.098], [5.898, 9.812, 2.211], [8.185, 11.099, 4.255]]}}, "run_times": ["melt and quench on a learned NEP in LAMMPS, and an anneal on PET-MAD-S 1.6, 6 runs (100 atoms): 1,233 to 1,340 s each on 4 vCPUs (AMD EPYC).", "r²SCAN+rVV10 relaxation in VASP, 6 runs (100 atoms): 442 to 1,798 s each on 16 vCPUs (AMD EPYC).", "r²SCAN response to a field in VASP, 4 runs (100 atoms): 1,098 to 2,883 s each on 16 vCPUs (AMD EPYC, Intel Xeon).", "r²SCAN+rVV10 force constants in VASP, 4 runs (100 atoms): 440 to 1,002 s each on 16 vCPUs (AMD EPYC, Intel Xeon).", "r²SCAN+rVV10 elastic constants in VASP, 6 runs (100 atoms): 773 to 1,480 s each on 16 vCPUs (AMD EPYC, Intel Xeon).", "HSE06 levels in VASP, 4 runs (100 atoms): 213 to 289 s each on 16 vCPUs (AMD EPYC).", "r²SCAN optical spectrum in VASP, 4 runs (100 atoms): 428 to 770 s each on 16 vCPUs (AMD EPYC, Intel Xeon)."]}